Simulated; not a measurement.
{"formula": "Y4Ni2Pd", "space_group": "I-42d", "property": "electric field gradients and quadrupole couplings", "method": {"name": "r²SCAN", "program": "our DFT code", "known_error": "In our tests on 74 crystals, 83 quadrupole couplings of various elements lay typically 10% from the measured ones, and within 25% four times in five, though small ones can be far off."}, "notes": ["The gradients are for atoms at rest. Vzz is the tensor's principal value of largest size. A coupling is the size of eQVzz/h, for the isotope's tabulated quadrupole moment Q (Stone, IAEA, INDC(NDS)-0833, 2021).", "The gradient at Pd is what is left of large parts that cancel. In our repeats of gradients over 0.3 × 10²¹ V/m² that passed our other checks, our DFT code's and VASP's sizes differed by over a quarter at 3 of 36 sites of Pd and 12 of 55 of Pt.", "The gradient at Ni is less sure than the known error says. In our repeats of gradients over 0.3 × 10²¹ V/m² that passed our other checks, our DFT code's and VASP's sizes differed by over a quarter at 17 of 48 sites of Ni and 12 of 44 of Ir, against 4% of all others."], "caution": "Some of these results are doubtful; see the notes after them.", "structure": {"cell": {"a": 8.665, "c": 8.437}, "sites": [["Y", "16e", 0.0591, 0.1876, 0.3215], ["Ni", "8d", 0.3775, 0.25, 0.125], ["Pd", "4a", 0, 0, 0]], "relaxed_in": "r²SCAN", "starting_structure": "a calculated one from the Alexandria database"}, "values": {"sites": {"Y": {"Vzz_1e21_V_per_m2": -2.37, "asymmetry": 0.76}, "Ni": {"Vzz_1e21_V_per_m2": -7.2, "asymmetry": 0.53, "Vzz_axis": "at right angles to c", "isotope": "61Ni", "quadrupole_coupling_size_MHz": 28.2, "highest_NQR_line_MHz": 14.8}, "Pd": {"Vzz_1e21_V_per_m2": -10.3, "asymmetry": 0.0, "isotope": "105Pd", "quadrupole_coupling_size_MHz": 164, "highest_NQR_line_MHz": 49.1}}}, "ground_state": {"method": "r²SCAN", "program": "our DFT code", "energy_above_hull_meV_per_atom": 85, "magnetic_order": "none"}, "notes_on_the_results": {"notes": ["By Löwdin's projections, Ni's d orbitals hold 8.92 electrons, and dxy + dx²−y² − (dxz + dyz)/2 − dz² is −0.03, with z along the axis of Vzz. These counts move charge from anions to cations, so they compare only between sites with like neighbours, and to about 0.03 electron. A positive imbalance makes Vzz more positive, but uneven p orbitals, which aren't counted, often outweigh it.", "At Y and Pd, a coarser mesh of k-points may change the gradient by up to a quarter, or by 0.04 × 10²¹ V/m² where it is small."]}, "run_times": {"this_property": ["Our DFT code, r²SCAN single point with electric field gradients (14 atoms, 9×9×9 k-mesh): 29 s on 16 vCPUs (Intel Xeon).", "Our DFT code, r²SCAN single point with electric field gradients (14 atoms, 256 k-points): 65 s on 4 vCPUs (Intel Xeon).", "Our DFT code, r²SCAN single point (14 atoms, 256 k-points): 98 s on 4 vCPUs (Intel Xeon).", "Together these used 19 vCPU-minutes."]}}